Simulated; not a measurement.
{"formula": "P", "space_group": "Cmce", "property": "dilute substitutional solute", "of": {"solute": "Si"}, "method": {"name": "r²SCAN+rVV10 supercell, relaxed in a fixed cell and corrected for its strain", "program": "dft", "known_error": "In pure non-magnetic metals, plain r²SCAN missed 22 measured heats of solution by 0.13 eV on average and up to 0.5, 32 changes of volume by 0.6 Å³ and up to 3.8, with transition metals' the worst, and 18 bindings with a vacancy by 0.07 eV and up to 0.2, and all three heats at saturation were 0.3 to 0.7 eV too high."}, "notes": ["One atom of Si took the place of one of P in a supercell of 48 atoms that repeats every 9.9 Å, and the atoms were relaxed in the fixed cell.", "No site between the atoms was calculated. Each relaxation kept its starting symmetry, so a lower form with less would have been missed. Zero-point motion and the entropy of vibrations are left out."], "caution": "Some of these results are doubtful; see the notes after them.", "structure": {"cell": {"a": 3.302, "b": 10.695, "c": 4.467}, "sites": [["P", "8f", 0, 0.0991, 0.0851]], "relaxed_in": "r²SCAN+rVV10", "starting_structure": "a measured one from the Crystallography Open Database"}, "values": {"replaces": "P", "heat_of_solution_from_its_element_eV": 0.69, "heat_of_solution_at_saturation_eV": 1.21, "change_of_volume_Å3_per_solute_atom": 0.2, "strongest_binding_with_a_neighbouring_vacancy_eV": null}, "ground_state": {"method": "r²SCAN+rVV10", "program": "dft", "energy_above_hull_meV_per_atom": 0, "magnetic_order": "none"}, "notes_on_the_results": {"notes": ["With a vacancy of P at 2.25 Å, a check fails. The electrons or holes that it frees crowd the bands of so small a supercell, which can make its energy far too high. So any figure below for the binding energy is only as calculated, and doesn't count as a value.", "Its heat of solution is 0.69 eV, counted from Si (space group Fd-3m). At saturation the heat is 1.21 eV, with a chemical potential, counted from the element at 0 K, of −0.52 eV for Si, in equilibrium with solid SiP₂ from the Materials Project. The higher that is, the less dissolves.", "Relaxing moves the nearest atoms: 3 P by 0.01 Å outwards on average. By the cell's stress and the host's bulk modulus, each atom of Si would hardly change the crystal's volume, by 0.2 Å³. No moment was put on the solute.", "Its binding energy with a vacancy of P at 2.25 Å is 0.65 eV, so they attract. There the Si moves 1.12 Å towards the empty site, which is 50% of the way. With other neighbours it is 0.39 eV for P at 2.21 Å. Each is counted from the solute and the vacancy in cells of their own, with every cell corrected for its strain.", "Only the neutral solute was calculated. The host's bands only touch or overlap slightly, so the real crystal may have a gap, and a charged solute may then cost less.", "The remaining notes are on the crystal's structure and ground state.", "The ground state's bands, in r²SCAN+rVV10, touch or overlap only slightly, and that functional can close a real gap."]}, "run_times": {"this_property": ["Choice of a supercell: 2 s on 16 vCPUs (Intel Xeon).", "r²SCAN+rVV10 single point, 3 runs (4 atoms, 1,728 k-points): 8 to 9 s each on 4 vCPUs (AMD EPYC), summing to 26 s.", "r²SCAN+rVV10 single point, 4 runs (144 k-points): from 47 s to 68 s (both of those: 47 atoms) on 16 vCPUs, summing to 4.0 min.", "r²SCAN+rVV10 relaxation in a fixed cell, 8 runs (16 k-points): from 14 s (48 atoms, 4 steps) to 66 s (47 atoms, 14 steps) on 16 vCPUs, summing to 3.7 min.", "Together these used 2.1 vCPU-hours.", "Its runs, timed or not, include those on the perfect crystal, but not any shared ones behind its elements' energies and its competing phases."]}}